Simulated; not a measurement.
{"formula": "SrIn4", "space_group": "C2/m", "property": "surface energy and work function", "of": {"face": "(0 1 0)", "termination": "SrIn4, with SrIn4 at 2.57 Å beneath it as cut"}, "method": {"name": "r²SCAN on a slab", "program": "dft", "known_error": "In our r²SCAN tests, work functions were 0.2 eV too low on average and up to 0.7 (37 faces of 16 crystals), and five elements' mean surface energies within 21% of measurement; compounds' are untested."}, "notes": ["The surface stress is rough: in our test on one face of a metal, it went from 0.8 to 1.9 N/m with the mesh and the thickness.", "The cut breaks 18.0 Sr–In (3.56 to 3.72 Å) and 7.2 In–In (2.93 to 2.95 Å) bonds per nm², for the two new faces together.", "The slab is bare and stoichiometric. A learned potential (PET-OMat) chose its cut and starting positions, from which r²SCAN relaxed it. A reconstruction may have been missed, and no other thickness was tried."], "values": {"surface_energy_J_per_m2": 0.52, "work_function_eV": 3.67, "tensile_surface_stress_averaged_over_directions_N_per_m": 0.5, "outer_atoms_move_out_from_slab_middle_A": {"Sr": -0.13, "In": {"least": -0.03, "greatest": 0.11}}}, "structure": {"cell": {"a": 12.348, "b": 5.134, "c": 9.956, "beta": 115.39}, "sites": [["Sr", "4i", 0.1597, 0, 0.2143], ["In", "4i", 0.1479, 0, 0.562], ["In", "4i", 0.1648, 0, 0.8656], ["In", "4i", 0.4273, 0, 0.5918], ["In", "4i", 0.4306, 0, 0.0852]], "relaxed_in": "r²SCAN", "starting_structure": "a calculated one from the Materials Project", "slab": {"atoms": 50, "thickness_A": 12.8, "surface_cell": {"a": 9.96, "b": 12.35, "gamma": 115.4}}}, "ground_state": {"method": "r²SCAN", "program": "dft", "energy_above_hull_meV_per_atom": 0, "magnetic_order": "none"}, "run_times": {"this_property": ["The learned potential PET-OMat, first guess at the structure, which DFT may not use (10 atoms): 9 s on 4 vCPUs (AMD EPYC).", "The learned potential PET-OMat, screening and relaxations of candidate slabs, 4 runs (at most 112 atoms): from 48 s (1 face) to 4.0 min (14 faces) on 16 vCPUs, summing to 7.1 min.", "r²SCAN relaxation in a fixed cell, 4 runs (cell with vacuum): from 53 s (20 atoms, 64 k-points, 9 steps) to 61 s (20 atoms, 64 k-points, 7 steps) on 16 vCPUs (AMD EPYC), summing to 3.8 min.", "r²SCAN single point, 7 runs: from 26 s (20 atoms, 121 k-points, cell with vacuum) to 79 s (50 atoms, 30 k-points, cell with vacuum) on 16 vCPUs, summing to 5.7 min.", "Together these used 4.4 vCPU-hours.", "These runs were for 4 cuts of its faces together."]}}